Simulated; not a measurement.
{"formula": "BiCdO2Cl", "space_group": "P2_1/m", "property": "an insulator's gap by GW with its levels iterated, and r²SCAN's screening held", "method": {"name": "evGW₀, starting from the crystal as relaxed in r²SCAN+rVV10", "program": "VASP 6.6.1; our DFT code", "as_run": ["evGW₀, by VASP on top of our DFT code's G₀W₀, on the structure that r²SCAN+rVV10 relaxed in our DFT code, without spin–orbit coupling or phonons. The levels in G are iterated, while the orbitals and the screening stay r²SCAN's."], "by_quantity": ["band gap, least direct gap: evGW₀"], "in_general": "The quasiparticle levels are put back into the Green's function until they reproduce themselves, while the orbitals and the screening stay r²SCAN's. That suits s and p semiconductors, and fails where r²SCAN's bands are poor. Spin–orbit coupling and phonons are left out. On nine simple solids it missed measured gaps, with phonons' effect removed, by 0.1 eV on average and 0.4 at worst. Our DFT code calculates the first step and VASP the further cycles. Our own scripts extrapolate the first step in plane waves and k-points, add the cycles' change, and interpolate onto denser bands."}, "notes": ["evGW₀, by VASP on top of our DFT code's G₀W₀, on the structure that r²SCAN+rVV10 relaxed in our DFT code, without spin–orbit coupling or phonons. The levels in G are iterated, while the orbitals and the screening stay r²SCAN's."], "values": {"band_gap_by_evGW₀_in_eV": 4.82, "least_direct_gap_by_evGW₀_in_eV": 4.89}, "structure": {"cell": {"a": 6.035, "b": 4.132, "c": 7.586, "beta": 101.66}, "sites": [["Bi", "2e", 0.193, 0.25, 0.406], ["Cd", "2e", 0.1616, 0.25, 0.9083], ["O", "2e", 0.956, 0.25, 0.5921], ["O", "2e", 0.9876, 0.25, 0.1467], ["Cl", "2e", 0.5448, 0.25, 0.8171]], "relaxed_in": "r²SCAN+rVV10", "starting_structure": "a measured one from the Crystallography Open Database"}, "notes_on_the_results": {"notes": ["Band gap by evGW₀: 4.82 eV, indirect, from a point near k = (0.15, 0, 0.25) to the zone-boundary point k = (0, 0, 0.5). At their nearest, the two edges' k-points lie 0.24 Å⁻¹ apart. The least direct gap is 4.89 eV, at the zone-boundary point k = (0, 0, 0.5). Here k is in the reciprocal axes of the conventional cell.", "Between the two edge states r²SCAN gives a gap of 3.52 eV, one step of GW from it gives 4.66 and evGW₀ gives 4.82.", "One step keeps only the share Z of the correction, 0.77 at the top and 0.82 at the bottom, and iterating the levels restores part of the rest.", "Convergence: the first step is our DFT code's, extrapolated in its k-mesh and basis, with a remainder that is fitted to higher cutoffs in small cells. What the cycles add to it is VASP's, on 16 k-points with the screening cut off at 100 eV. The numerical error is about ±0.10 eV, its largest part from the first step's extrapolations."], "on_the_method": {"caveats": ["The numerical error is about ±0.10 eV, its largest part from the first step's extrapolations."], "uncertainty_of_the_calculation": {"band gap": "0.1 eV"}}}, "run_times": {"this_calculation": ["Our DFT code, G₀W₀@r²SCAN quasiparticle energies with their ground state, 5 runs (10 atoms): from 9 s (4 k-points, 475 bands, 100 eV screening cutoff) to 36 s (4 k-points, 954 bands, 165 eV screening cutoff) on 4 vCPUs, summing to 1.9 min.", "Our DFT code, G₀W₀@r²SCAN quasiparticle energies with their ground state (10 atoms, 4 k-points, 1,826 bands, 260 eV screening cutoff): 29 s on 16 vCPUs (AMD EPYC).", "Our DFT code, r²SCAN+rVV10 single point with band energies (10 atoms, 48 k-points, bands at 10 k-points): 8 s on 4 vCPUs (Intel Xeon).", "Our DFT code, r²SCAN single point, 2 runs (10 atoms): 11 s (48 k-points) and 17 s (200 k-points) on 4 vCPUs.", "Our DFT code, r²SCAN single point with band energies (10 atoms, 48 k-points, bands at 121 k-points): 5 s on 16 vCPUs (AMD EPYC).", "Our DFT code, r²SCAN single point with band energies, 2 runs (10 atoms, 48 k-points): 6 s (bands at 1 k-point) and 9 s (bands at 41 k-points) on 4 vCPUs (Intel Xeon).", "Our DFT code, r²SCAN+SOC single point with band energies (10 atoms, 48 k-points, with a search for the band edges over many further k-points): 8 s on 16 vCPUs (AMD EPYC)."]}}